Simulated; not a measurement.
{"formula": "Y2Ti2O7", "space_group": "P2_1", "property": "spin–orbit splittings at the band edges", "method": {"name": "r²SCAN with spin–orbit coupling", "program": "dft", "known_error": "In our tests on 11 semiconductors with no atom heavier than tellurium, r²SCAN's split-off energies were typically 5% under the measured ones (in Carrier and Wei, arXiv:cond-mat/0403409), while its gaps are usually too narrow, and its spin splittings have had only one test against measurement (Sakano et al., arXiv:1205.3005)."}, "notes": ["The bands, and so the gap, were made self-consistent with spin–orbit coupling, with no atom moved.", "The remaining notes are on the crystal's structure and ground state.", "In a wide-gap oxide of Ti, V, Nb, Ta, Mo or W, the gap in r²SCAN is typically 0 to 15% below the measured edge of absorption, by our tests."], "structure": {"cell": {"a": 7.47, "b": 5.316, "c": 13.088, "beta": 98.33}, "sites": [["Y", "2a", 0.1422, 0, 0.0639], ["Y", "2a", 0.234, 0.4111, 0.4242], ["Y", "2a", 0.2849, 0.8878, 0.6322], ["Y", "2a", 0.3542, 0.4229, 0.8859], ["Ti", "2a", 0.0305, 0.4087, 0.6228], ["Ti", "2a", 0.0709, 0.9265, 0.8209], ["Ti", "2a", 0.4102, 0.4366, 0.1727], ["Ti", "2a", 0.4693, 0.9081, 0.3733], ["O", "2a", 0.0095, 0.075, 0.6793], ["O", "2a", 0.0579, 0.6796, 0.5252], ["O", "2a", 0.0737, 0.2043, 0.9072], ["O", "2a", 0.1276, 0.5949, 0.7327], ["O", "2a", 0.139, 0.7096, 0.931], ["O", "2a", 0.1722, 0.3157, 0.1852], ["O", "2a", 0.2214, 0.9871, 0.3841], ["O", "2a", 0.2727, 0.2949, 0.5914], ["O", "2a", 0.3265, 0.0185, 0.8047], ["O", "2a", 0.366, 0.737, 0.1171], ["O", "2a", 0.4129, 0.2314, 0.0537], ["O", "2a", 0.4224, 0.5728, 0.3222], ["O", "2a", 0.4557, 0.6767, 0.5271], ["O", "2a", 0.487, 0.5959, 0.7357]], "relaxed_in": "r²SCAN", "starting_structure": "a guess, made by putting other elements into another crystal's structure, and relaxing or resizing it with learned potentials"}, "values": {"r²SCAN_gap_without_the_coupling_eV": 3.54, "r²SCAN_gap_with_the_coupling_eV": 3.54, "valence_top_at": "Γ", "conduction_bottom_at": "Γ", "valence_spin_splitting_meV": 0, "valence_spin_splitting_coefficient_α_eV_Å": "under 0.05", "conduction_spin_splitting_meV": 1, "conduction_spin_splitting_coefficient_α_eV_Å": "under 0.05"}, "ground_state": {"method": "r²SCAN", "program": "dft", "energy_above_hull_meV_per_atom": 0, "magnetic_order": "none"}, "notes_on_the_results": {"notes": ["Without the coupling, neither edge is a threefold level that lies clear of the other bands, so no split-off energy is given.", "Spins at the valence edge: the band's two branches lie within 1 meV of each other. Near Γ they have no splitting that is linear in k, or one with a coefficient under 0.05 eV Å. The fit gives about 0.026, which is too small to be resolved here.", "Spins at the conduction edge: the band's two branches lie within 1 meV of each other. Near Γ they have no splitting that is linear in k, or one with a coefficient under 0.05 eV Å. The fit gives about 0.009, which is too small to be resolved here."]}, "run_times": {"this_property": ["r²SCAN+SOC single point with band energies (44 atoms, 18 k-points, with a search for the band edges over many further k-points): 4.4 min on 16 vCPUs (AMD EPYC)."]}}